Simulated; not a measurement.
{"formula": "LiFeAs2O7", "space_group": "C2", "property": "band gap", "method": {"name": "HSE06, without phonons or spin–orbit coupling", "program": "dft", "known_error": "In our tests on 44 magnetic insulators of 3d metals, HSE06 missed the measured gap, mostly an edge of absorption, by 0.7 eV on average, and was usually too wide."}, "notes": ["Whether the gap is direct is judged in the zone of the magnetic cell, which is twice as large as the crystal's primitive cell and folds its bands.", "Excitations within a partly filled d shell can absorb light far below this gap.", "The remaining notes are on the crystal's structure and ground state.", "r²SCAN+U can choose the wrong magnetic order, or give one to a crystal that really has none."], "values": {"band_gap_eV": 4.3, "gap_type": "indirect, but nearly direct", "least_direct_gap_eV": 4.32, "sizes_of_the_largest_moments_within_atomic_spheres_μB": {"Fe": 4.05}}, "measured": ["Measured: ordered moment 4.28 μB (for Fe, incommensurate spiral structure, neutron powder diffraction)."], "structure": {"cell": {"a": 6.698, "b": 8.316, "c": 4.759, "beta": 104.14}, "sites": [["Li", "2a", 0, 0, 0], ["Fe", "2a", 0, 0.6231, 0], ["As", "4c", 0.2164, 0.2864, 0.4078], ["O", "2b", 0, 0.2065, 0.5], ["O", "4c", 0.1073, 0.8063, 0.2759], ["O", "4c", 0.169, 0.4666, 0.2564], ["O", "4c", 0.251, 0.6429, 0.8251]], "relaxed_in": "r²SCAN+U (U = 2.5 eV on Fe)", "starting_structure": "a calculated one from the Materials Project"}, "ground_state": {"method": "r²SCAN+U", "program": "dft", "energy_above_hull_meV_per_atom": 0, "band_gap_eV": 3.17, "magnetic_order": "antiferromagnetic"}, "run_times": {"this_property": ["HSE06 single point with band energies (22 atoms, 30 k-points, bands at 6 k-points, spin-polarised): 81 s on 16 vCPUs (AMD EPYC)."]}}